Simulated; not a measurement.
{"formula": "Pt5Zn6", "space_group": "Immm", "property": "relaxed structure and formation energy", "method": {"name": "r²SCAN", "program": "our DFT code", "known_error": "On alloys and other crystals with few anions or none in our tests, it missed measured formation enthalpies by 0.05 eV per atom and volumes by 1.5% on average. Its competing phases and elements may have used any of our builds. Put on one zero, their energies agreed within 0.13 meV per atom in nine of ten, but about one magnetic run in fifty ended in another state."}, "notes": ["A learned potential took the relaxation's first steps, and DFT finished it. No distortion of lower symmetry was looked for, except any that an order of spins or orbitals brings, so the crystal may be unstable against one.", "The values with spin–orbit coupling rest on a further run, with no atom moved. All the others leave it out. In our tests on six compounds, our DFT code and VASP differed by 0.01 eV per atom on average in the coupling's effect on the formation energy.", "The hull is built from a list of measured and predicted phases of these elements, in the same method. Most of those were relaxed by a learned potential and then loosely by DFT, which in a few left the potential's cell as it was.", "In our tests the cohesive energies of 22 transition metals missed by 0.4 eV per atom on average, and a compound carries its elements' errors in proportion.", "The states at the Fermi level are averaged over about 0.1 eV.", "A label such as Pt1 counts that element's sites, in the structure's order.", "The formation energy is relative to fcc Pt and hcp Zn.", "Our list of phases has no other structure of this formula, so none was compared."], "values": {"formation_energy_eV_per_atom": -0.573, "energy_above_hull_meV_per_atom": 28, "cohesive_energy_eV_per_atom": 3.96, "band_gap_eV": 0.0, "states_at_fermi_level_per_eV_per_atom": 0.22, "unenhanced_sommerfeld_coefficient_mJ_per_K2_per_mol_of_atoms": 0.51, "density_g_per_cm3": 13.87, "volume_Å3_per_atom": 14.89, "magnetic_order": "none", "formation_energy_with_spin_orbit_eV_per_atom": -0.541, "band_gap_with_spin_orbit_eV": 0.0, "states_at_fermi_level_with_spin_orbit_per_eV_per_atom": 0.23, "dimensions_of_bonding": 3, "is_polar": false, "nearest_neighbours_Å": {"Pt–Zn": 2.58}, "neighbours": {"Pt1": "8 Zn (4 at 2.59 and 4 at 2.67 Å) and 4 Pt at 3.02 Å [distorted cuboctahedron]", "Pt2": "8 Zn (6 at 2.58 and 2 at 2.66 Å) and 4 Pt (2 at 2.89 and 2 at 3.10 Å) [distorted anticuboctahedron]", "Pt3": "8 Zn (2 at 2.61, 4 at 2.64 and 2 at 2.69 Å) and 6 Pt (2 at 2.89, 2 at 3.02 and 2 at 3.10 Å)", "Zn1": "6 Pt (2 at 2.58, 2 at 2.61 and 2 at 2.67 Å) and 6 Zn (1 at 2.66, 4 at 3.04 and 1 at 3.11 Å)", "Zn2": "7 Pt at 2.58 to 2.69 Å and 4 Zn (1 at 2.77, 1 at 3.00 and 2 at 3.04 Å)"}, "lowest_mixture_of_other_formulas": [{"formula": "PtZn", "space_group": "P4/mmm", "share_of_atoms": 0.654, "formation_energy_eV_per_atom": -0.632, "structure_is_from": "the Materials Project"}, {"formula": "Pt7Zn12", "space_group": "Pbam", "share_of_atoms": 0.345, "formation_energy_eV_per_atom": -0.542, "structure_is_from": "the Materials Project"}], "energy_above_that_mixture_meV_per_atom": 28}, "structure": {"cell": {"a": 4.352, "b": 5.772, "c": 13.043}, "sites": [["Pt", "2a", 0, 0, 0], ["Pt", "4i", 0, 0, 0.3305], ["Pt", "4j", 0.5, 0, 0.1607], ["Zn", "4h", 0, 0.2305, 0.5], ["Zn", "8l", 0, 0.2602, 0.1622]], "relaxed_in": "r²SCAN", "before_relaxation": {"source": "a calculated one from the Alexandria database", "space_group": "Immm", "cell": {"a": 4.414, "b": 5.801, "c": 13.245}, "sites": [["Pt", "2a", 0, 0, 0], ["Pt", "4i", 0, 0, 0.3305], ["Pt", "4j", 0.5, 0, 0.1611], ["Zn", "4h", 0, 0.2313, 0.5], ["Zn", "8l", 0, 0.2602, 0.1622]]}}, "notes_on_the_results": {"notes": ["The relaxed crystal is itself among the listed phases, one from Alexandria.", "No lower state came from starting with parallel spins."]}, "run_times": {"relaxation_and_ground_state": ["The learned potential PET-MAD, first guess at the structure, which DFT may not use (11 atoms): 22 s on 4 vCPUs (Intel Xeon).", "Our DFT code, r²SCAN single point, 5 runs (11 atoms): from 11 s (192 k-points, light settings) to 27 s (540 k-points) on 4 vCPUs (AMD EPYC), summing to 90 s.", "Our DFT code, r²SCAN relaxation, 2 runs (11 atoms): 10 s (240 k-points, 5 steps) and 15 s (540 k-points, 4 steps) on 16 vCPUs (AMD EPYC).", "Our DFT code, r²SCAN single point with band energies (11 atoms, 320 k-points, bands at 235 k-points): 14 s on 16 vCPUs (AMD EPYC).", "Our DFT code, r²SCAN single point with density of states (11 atoms, 135 k-points, 1,080-point k-mesh for the density of states): 12 s on 16 vCPUs (Intel Xeon).", "Our DFT code, r²SCAN+SOC single point with density of states (11 atoms, 135 k-points, 1,080-point k-mesh for the density of states): 34 s on 16 vCPUs (AMD EPYC).", "Together these used 30 vCPU-minutes."]}}